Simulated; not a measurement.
{"formula": "TiMnIrAl", "space_group": "I-4m2", "property": "electric field gradients and quadrupole couplings", "method": {"name": "r²SCAN", "program": "dft", "known_error": "These runs use the DFT code's usual PAW data, as the ground state did."}, "notes": ["The gradients are for atoms at rest. Vzz is the tensor's principal value of largest size. A coupling is the size of eQVzz/h, for the isotope's tabulated quadrupole moment Q (Stone, IAEA, INDC(NDS)-0833, 2021).", "Spin–orbit coupling is left out, which can move the gradients at and beside Ir. In our tests it moved some heavy elements' by next to nothing, and Bi's in Bi₂Se₃ by over half.", "The gradients are those of the magnetic state, whose order, uneven filling of the orbitals or slight distortion can give a site a gradient or an asymmetry that the structure's symmetry forbids. Where it makes a site's atoms differ, the largest is given. An NQR line leaves out the hyperfine field of that order, which would split it.", "The remaining notes are on the crystal's structure and ground state.", "r²SCAN can choose the wrong magnetic order, or give one to a crystal that really has none."], "caution": "Some of these results are doubtful; see the notes after them.", "values": {"sites": {"Ti": {"Vzz_1e21_V_per_m2": 0.4, "asymmetry": 0.95, "isotope": "49Ti", "quadrupole_coupling_size_MHz": 2.37, "highest_NQR_line_MHz": 0.46}, "Mn": {"Vzz_1e21_V_per_m2": 0.035, "asymmetry": 0.0, "isotope": "55Mn", "quadrupole_coupling_size_MHz": 0.28, "highest_NQR_line_MHz": 0.084}, "Ir": {"Vzz_1e21_V_per_m2": -0.91, "asymmetry": 0.0, "Vzz_axis": "along c (towards a neighbouring Mn)", "isotope": "191Ir", "quadrupole_coupling_size_MHz": 17.9, "highest_NQR_line_MHz": 8.97}, "Al": {"Vzz_1e21_V_per_m2": -0.39, "asymmetry": 0.2, "isotope": "27Al", "quadrupole_coupling_size_MHz": 1.39, "highest_NQR_line_MHz": 0.413}}}, "structure": {"cell": {"a": 4.419, "c": 5.902}, "sites": [["Ti", "2a", 0, 0, 0], ["Mn", "2c", 0, 0.5, 0.25], ["Ir", "2d", 0, 0.5, 0.75], ["Al", "2b", 0, 0, 0.5]], "relaxed_in": "r²SCAN", "starting_structure": "a calculated one from the Open Quantum Materials Database"}, "ground_state": {"method": "r²SCAN", "program": "dft", "energy_above_hull_meV_per_atom": 0, "magnetic_order": "antiferromagnetic"}, "notes_on_the_results": {"notes": ["By Löwdin's projections in the DFT code, Ir's d orbitals hold 8.06 electrons, and dxy + dx²−y² − (dxz + dyz)/2 − dz² is +0.03, with z along the axis of Vzz. These counts move charge from anions to cations, so they compare only between sites with like neighbours, and to about 0.03 electron. A positive imbalance makes Vzz more positive, but uneven p orbitals, which aren't counted, often outweigh it.", "The gradient at Ir is less sure than the known error says.", "Where the asymmetry is near 1, Vzz's sign and axis say little.", "The remaining notes are on the crystal's structure and ground state.", "The crystal's relaxation began in space group F-43m with 4 atoms in the primitive cell, and didn't keep that symmetry.", "Calculated moments can open a gap as narrow as this crystal's in one that is really a metal, as r²SCAN's do in TaSe₂, though a real gap may also be wider."]}, "run_times": {"this_property": ["r²SCAN single point with electric field gradients (16 atoms, 1,024 k-points, spin-polarised): 2.8 min on 16 vCPUs (Intel Xeon).", "r²SCAN single point (16 atoms, 1,024 k-points, spin-polarised): 58 s on 16 vCPUs (AMD EPYC).", "Together these used 61 vCPU-minutes."]}}